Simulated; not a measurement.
{"formula": "Zn7Ga", "space_group": "I4/mmm", "property": "Bader charges", "method": {"name": "r²SCAN, with Bader's analysis of the density", "program": "our DFT code", "known_error": "In our tests on over 100 crystals, our DFT code's and VASP's mean charges of an element differed by 0.01 e in the median, and by about 0.3 e at most, in perchlorates, where our DFT code's match a calculation with all the electrons."}, "notes": ["A Bader charge is not an oxidation state: in a salt it's usually smaller, and in an alloy it also counts how the atoms share the space.", "Our own script averages the atoms' charges, and gives any maximum of the density on a bond between two like atoms of a non-metal or metalloid to those atoms.", "Electrons between the atoms, as in an electride, count as an atom's unless the density has a maximum there."], "structure": {"cell": {"a": 3.888, "c": 15.565}, "sites": [["Zn", "2a", 0, 0, 0], ["Zn", "4e", 0, 0, 0.2498], ["Zn", "8g", 0, 0.5, 0.128], ["Ga", "2b", 0, 0, 0.5]], "relaxed_in": "r²SCAN", "starting_structure": "a calculated one from the Alexandria database"}, "values": {"mean_charges_e": {"Zn": 0.02, "Ga": -0.14}, "mean_basin_volumes_Å3": {"Zn": 14.4, "Ga": 16.6}}, "ground_state": {"method": "r²SCAN", "program": "our DFT code", "energy_above_hull_meV_per_atom": 47, "magnetic_order": "none"}, "run_times": {"this_property": ["Our DFT code, r²SCAN single point with Bader charges (8 atoms, 800 k-points): 17 s on 4 vCPUs (AMD EPYC)."]}}